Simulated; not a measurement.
{"material": "amorphous SiO₂/largely crystalline HfO₂ with an oxide layer of 75% Sr and 25% Ta", "family": "dipole layers between amorphous silica and largely crystalline hafnia", "design": {"dopant": "Sr", "codopant": "Ta", "share": 25}, "added_cations_1e14_per_cm2": {"Sr": 5.44, "Ta": 1.81}, "method": "Learned potentials made this structure. NEP89 quenched the two films, and PET-MAD relaxed them, and then, with every mass set to 25 u, melted the middle of the stack at 5000 K, held it at 3200 K for 4.5 ps, cooled it to 1400 K in 9 ps and then to 100 K, and relaxed it. r²SCAN at 500 eV (PAW, Γ point, dipole correction) then relaxed it for up to 12 steps, towards 0.12 eV/Å. Atoms tagged 0 stayed where the potentials put them, and those tagged 2 moved as one body. The undoped stacks' and crystalline oxides' values were calculated beforehand in the DFT code, with the same PAW files. A threshold shift is the vacuum step of a blank, which is the same stack with a layer of HfO₂, less this stack's.", "check_against_measurements": "This method missed its check: for six elements, differences between mean shifts were 0.32 V off, where 0.25 was allowed and predicting no change gives 0.44. That supports a large change's direction, and not its size. The other quantities are unchecked. Measured with Sr alone, in other stacks: the most negative of five caps of unknown dose (Kirsch et al., Applied Physics Letters, 2008), whose shifts were 0.25 to 0.6 V in size (Sivasubramani et al., VLSI Symposium 2007).", "limits": "There is no silicon channel, gate metal or fixed charge, and the layer was put at the interface by hand. The potentials have no explicit long-range electrostatics. PET-MAD's energies favour large dipoles more than r²SCAN's do, so it probably exaggerates differences between layers. The slab's free faces can set its gap. The melt's height is fixed by an assumed volume for each oxide, which the added thickness mostly repeats.", "note": "This is one small glass. Its step scatters from glass to glass by 0.6 to 1.2 V, depending on the layer, so only the mean of many is a prediction. A state's shares are as the DFT code divides it among the atoms, and another division would give other shares.", "zero_of_the_shifts": "The blank only adds HfO₂ to HfO₂, which should shift nothing, yet its vacuum step lies 0.26 ± 0.05 V from that of the stack with no layer, for an unknown cause. So the zero of these shifts is unsure by about that much, and those from the blank were mostly more negative than the measured ones.", "threshold_shift_of_all_cells_V": {"mean": -0.908, "standard_error": 0.078, "cells": 128, "mean_from_the_stack_with_no_layer": -0.643}, "r2SCAN": {"vacuum_step_hafnia_less_silica_eV": -0.701, "slab_gap_eV": 4.411, "highest_filled_state_shares": {"Si": 0.01, "O": 0.95, "Hf": 0.03, "Sr": 0.0, "Ta": 0.01}, "lowest_empty_state_shares": {"Si": 0.0, "O": 0.4, "Hf": 0.6, "Sr": 0.0, "Ta": 0.0}, "threshold_shift_V": -0.779, "largest_force_left_eV_per_angstrom": 0.096, "dopants": {"Sr": {"effective_coordination_number": 5.62, "oxygen_bond_angstrom": 2.524, "share_of_its_oxygens_on_Si": 0.5, "share_of_its_oxygens_on_Hf": 0.61}, "Ta": {"effective_coordination_number": 5.48, "oxygen_bond_angstrom": 1.991, "share_of_its_oxygens_on_Si": 0.17, "share_of_its_oxygens_on_Hf": 0.75}}, "Si_O_Si_bridges": 43, "oxygens_on_one_Si": 11, "O_O_bonds": 0}, "structure_from_the_learned_potentials": {"cell_angstrom": [10.5, 10.5, 29.0], "elements": "Si O Si O O O O O O Si O O Si O O O Si O O O Si O O O Si O O O O O Si O Si Si Si Si Si Si O O O O O Si Si O O O Si O O Si O Si Si O O Si O Si O O O O Si O O O O O Si O O Hf O O O O O O O O Hf Hf O Hf O O Hf O O O O O O O O O Hf Hf Hf Hf Hf Hf Hf O Hf O O O O O Hf Hf Hf Hf O O O Hf O O O Hf O O O Hf O O O O O Hf Hf O O O O Hf O Hf O O Sr O Sr O O Sr Sr O O O Ta O Ta O O O Sr O Sr", "tags": "0010100110000100011111110000010100001110001101101101011001100100011011102112212211121121212121122212121112211112112122112222112222121221121212211111111111111111111", "positions_angstrom": [[4.132, 8.754, 5.758], [2.688, 8.373, 5.057], [8.352, 0.321, 11.557], [7.721, 10.191, 6.12], [8.133, 9.176, 11.62], [3.812, 10.216, 6.366], [1.936, 1.716, 5.877], [5.458, 5.497, 9.848], [10.497, 10.182, 13.951], [5.612, 3.394, 6.47], [0.353, 2.418, 7.967], [10.269, 0.332, 6.473], [8.254, 7.881, 8.294], [9.605, 3.071, 10.13], [8.756, 3.938, 7.729], [3.432, 5.638, 8.177], [9.342, 2.672, 8.56], [9.759, 0.764, 10.905], [3.432, 5.791, 11.448], [3.598, 3.424, 9.674], [4.578, 6.646, 10.643], [6.048, 3.132, 10.547], [6.919, 0.788, 10.937], [1.443, 6.266, 9.846], [0.407, 1.832, 6.428], [3.043, 1.366, 8.146], [9.001, 9.326, 8.277], [4.945, 4.82, 6.047], [0.233, 7.231, 5.378], [1.088, 6.089, 12.59], [9.237, 6.753, 5.817], [3.693, 7.647, 9.671], [8.638, 3.799, 6.102], [2.546, 6.866, 8.802], [3.883, 5.871, 6.622], [1.753, 7.31, 5.904], [1.776, 5.469, 11.285], [5.647, 1.72, 11.287], [4.294, 1.14, 10.586], [9.83, 2.774, 5.601], [2.514, 5.866, 5.726], [5.71, 3.415, 8.075], [1.669, 1.597, 10.378], [9.909, 1.142, 13.719], [7.04, 8.724, 5.901], [7.209, 1.183, 16.436], [0.242, 2.207, 12.739], [8.46, 1.379, 8.082], [5.119, 3.949, 9.482], [8.394, 0.952, 13.068], [4.424, 7.41, 6.647], [7.384, 7.747, 11.267], [5.634, 8.903, 5.096], [5.26, 3.419, 13.827], [0.377, 2.337, 11.07], [9.16, 6.843, 7.44], [8.917, 5.226, 5.389], [3.104, 1.861, 9.694], [7.917, 7.352, 9.768], [3.354, 1.25, 6.578], [6.888, 8.104, 7.422], [8.424, 4.008, 13.973], [7.098, 3.296, 5.805], [4.581, 2.198, 6.066], [8.854, 0.055, 7.232], [1.257, 3.91, 11.259], [5.551, 2.09, 12.853], [1.863, 7.658, 7.524], [8.017, 6.74, 12.334], [5.712, 4.743, 13.065], [5.938, 0.118, 16.404], [8.114, 7.74, 5.154], [9.193, 1.532, 23.889], [6.916, 1.519, 18.619], [8.454, 5.024, 20.189], [6.384, 1.53, 23.939], [9.194, 5.035, 23.887], [8.032, 8.483, 20.263], [1.454, 3.281, 22.128], [3.95, 8.531, 23.89], [5.593, 10.404, 18.086], [0.143, 6.014, 18.622], [1.616, 8.659, 18.498], [10.488, 10.279, 23.516], [8.299, 2.948, 18.113], [4.351, 3.293, 19.893], [3.944, 1.537, 23.885], [5.308, 5.029, 19.99], [7.822, 1.532, 22.416], [2.831, 1.484, 20.288], [3.986, 6.78, 21.93], [5.37, 8.636, 19.988], [9.2, 8.533, 23.89], [8.468, 5.013, 16.408], [2.743, 6.912, 18.275], [3.942, 5.035, 23.891], [6.383, 5.03, 23.94], [3.979, 3.288, 21.93], [8.128, 3.121, 15.644], [5.238, 6.782, 23.516], [6.735, 8.555, 18.446], [2.573, 5.033, 22.414], [9.476, 3.196, 19.753], [9.342, 6.894, 19.844], [4.21, 6.802, 19.735], [6.704, 3.282, 22.126], [10.491, 6.782, 23.512], [8.13, 10.266, 18.421], [5.541, 6.995, 18.138], [8.132, 1.578, 20.294], [0.137, 1.507, 20.088], [9.23, 3.28, 21.932], [1.972, 4.96, 18.053], [1.614, 1.564, 18.56], [7.821, 5.032, 22.416], [4.206, 10.312, 19.84], [9.233, 10.28, 21.932], [1.135, 5.032, 23.937], [0.345, 10.442, 18.153], [9.546, 10.299, 19.828], [1.134, 1.531, 23.943], [6.391, 8.533, 23.942], [6.708, 10.281, 22.124], [5.234, 3.282, 23.514], [5.452, 2.899, 17.933], [2.867, 10.274, 18.315], [6.709, 6.783, 22.129], [5.241, 10.28, 23.514], [1.458, 10.282, 22.128], [3.984, 10.278, 21.933], [0.133, 8.524, 19.901], [9.234, 6.783, 21.93], [5.44, 1.514, 20.103], [2.577, 8.533, 22.416], [2.57, 1.532, 22.417], [3.065, 3.117, 18.393], [2.764, 5.033, 20.135], [1.46, 6.784, 22.122], [4.678, 0.927, 15.861], [10.484, 3.28, 23.516], [9.712, 1.882, 15.165], [7.826, 8.532, 22.417], [1.141, 8.53, 23.939], [2.848, 8.561, 20.284], [7.864, 4.362, 11.748], [0.572, 3.422, 18.541], [1.375, 4.008, 14.222], [3.739, 3.205, 14.414], [5.735, 7.61, 11.318], [9.345, 9.886, 16.2], [7.04, 6.187, 14.565], [6.074, 3.406, 15.288], [8.367, 7.213, 18.022], [2.21, 2.018, 16.474], [3.91, 2.796, 16.427], [3.429, 4.65, 16.576], [9.871, 6.453, 16.657], [0.465, 8.057, 16.933], [9.202, 7.337, 15.131], [0.79, 5.294, 16.232], [10.199, 7.971, 13.018], [6.569, 9.128, 16.221], [6.814, 5.023, 18.179]]}, "structure_after_r2SCAN": {"cell_angstrom": [10.5, 10.5, 29.0], "elements": "Si O Si O O O O O O Si O O Si O O O Si O O O Si O O O Si O O O O O Si O Si Si Si Si Si Si O O O O O Si Si O O O Si O O Si O Si Si O O Si O Si O O O O Si O O O O O Si O O Hf O O O O O O O O Hf Hf O Hf O O Hf O O O O O O O O O Hf Hf Hf Hf Hf Hf Hf O Hf O O O O O Hf Hf Hf Hf O O O Hf O O O Hf O O O Hf O O O O O Hf Hf O O O O Hf O Hf O O Sr O Sr O O Sr Sr O O O Ta O Ta O O O Sr O Sr", "tags": "0010100110000100011111110000010100001110001101101101011001100100011011102112212211121121212121122212121112211112112122112222112222121221121212211111111111111111111", "positions_angstrom": [[4.132, 8.754, 5.758], [2.688, 8.373, 5.057], [8.37, 0.295, 11.512], [7.721, 10.191, 6.12], [8.147, 9.154, 11.591], [3.812, 10.216, 6.366], [1.936, 1.716, 5.877], [5.464, 5.477, 9.834], [10.51, 10.16, 13.878], [5.612, 3.394, 6.47], [0.353, 2.418, 7.967], [10.269, 0.332, 6.473], [8.254, 7.881, 8.294], [9.608, 3.065, 10.119], [8.756, 3.938, 7.729], [3.432, 5.638, 8.177], [9.342, 2.672, 8.56], [9.766, 0.754, 10.849], [3.432, 5.767, 11.427], [3.612, 3.408, 9.686], [4.585, 6.622, 10.639], [6.08, 3.095, 10.522], [6.934, 0.737, 10.881], [1.443, 6.25, 9.832], [0.407, 1.832, 6.428], [3.043, 1.366, 8.146], [9.001, 9.326, 8.277], [4.945, 4.82, 6.047], [0.233, 7.231, 5.378], [1.084, 6.033, 12.564], [9.237, 6.753, 5.817], [3.702, 7.632, 9.671], [8.638, 3.799, 6.102], [2.546, 6.866, 8.802], [3.883, 5.871, 6.622], [1.753, 7.31, 5.904], [1.781, 5.433, 11.259], [5.678, 1.678, 11.249], [4.315, 1.109, 10.558], [9.83, 2.774, 5.601], [2.514, 5.866, 5.726], [5.71, 3.415, 8.075], [1.683, 1.563, 10.367], [9.917, 1.117, 13.668], [7.04, 8.724, 5.901], [7.217, 1.179, 16.312], [0.251, 2.18, 12.698], [8.46, 1.379, 8.082], [5.134, 3.927, 9.491], [8.4, 0.938, 13.016], [4.424, 7.41, 6.647], [7.399, 7.723, 11.255], [5.634, 8.903, 5.096], [5.3, 3.408, 13.74], [0.386, 2.314, 11.04], [9.16, 6.843, 7.44], [8.917, 5.226, 5.389], [3.119, 1.845, 9.696], [7.912, 7.33, 9.75], [3.354, 1.25, 6.578], [6.888, 8.104, 7.422], [8.482, 3.972, 13.897], [7.098, 3.296, 5.805], [4.581, 2.198, 6.066], [8.854, 0.055, 7.232], [1.265, 3.878, 11.206], [5.589, 2.043, 12.814], [1.863, 7.658, 7.524], [8.057, 6.715, 12.296], [5.766, 4.712, 12.953], [5.938, 0.124, 16.273], [8.114, 7.74, 5.154], [9.241, 1.549, 23.756], [6.922, 1.527, 18.494], [8.465, 5.032, 20.054], [6.432, 1.546, 23.806], [9.242, 5.051, 23.753], [8.049, 8.494, 20.131], [1.502, 3.298, 21.994], [3.997, 8.547, 23.757], [5.589, 10.42, 17.949], [0.164, 6.032, 18.509], [1.626, 8.668, 18.364], [10.536, 10.296, 23.382], [8.304, 2.959, 17.978], [4.355, 3.303, 19.757], [3.992, 1.554, 23.752], [5.31, 5.04, 19.844], [7.869, 1.548, 22.283], [2.851, 1.51, 20.148], [4.033, 6.797, 21.797], [5.389, 8.663, 19.859], [9.248, 8.549, 23.756], [8.482, 5.025, 16.296], [2.755, 6.922, 18.142], [3.989, 5.051, 23.757], [6.431, 5.047, 23.807], [4.027, 3.304, 21.797], [8.149, 3.108, 15.571], [5.286, 6.798, 23.383], [6.736, 8.57, 18.324], [2.62, 5.049, 22.281], [9.484, 3.208, 19.623], [9.351, 6.911, 19.718], [4.222, 6.819, 19.599], [6.752, 3.298, 21.993], [10.539, 6.798, 23.378], [8.126, 10.273, 18.304], [5.548, 7.011, 18.009], [8.151, 1.597, 20.155], [0.15, 1.52, 19.949], [9.278, 3.297, 21.799], [1.98, 4.979, 17.917], [1.612, 1.572, 18.433], [7.869, 5.048, 22.282], [4.213, 10.33, 19.708], [9.281, 10.296, 21.799], [1.182, 5.048, 23.804], [0.343, 10.45, 18.027], [9.558, 10.308, 19.696], [1.182, 1.547, 23.81], [6.438, 8.549, 23.808], [6.755, 10.297, 21.99], [5.281, 3.298, 23.38], [5.453, 2.914, 17.81], [2.868, 10.292, 18.184], [6.757, 6.799, 21.996], [5.289, 10.296, 23.381], [1.505, 10.298, 21.994], [4.032, 10.295, 21.8], [0.146, 8.537, 19.762], [9.282, 6.799, 21.796], [5.459, 1.525, 19.978], [2.624, 8.549, 22.283], [2.618, 1.548, 22.283], [3.063, 3.126, 18.255], [2.786, 5.045, 19.997], [1.508, 6.8, 21.988], [4.691, 0.948, 15.722], [10.532, 3.297, 23.383], [9.719, 1.841, 15.118], [7.873, 8.548, 22.284], [1.188, 8.546, 23.806], [2.87, 8.578, 20.143], [7.926, 4.354, 11.698], [0.582, 3.445, 18.425], [1.385, 3.976, 14.173], [3.771, 3.222, 14.294], [5.749, 7.579, 11.32], [9.333, 9.859, 16.095], [7.048, 6.178, 14.488], [6.105, 3.423, 15.198], [8.38, 7.231, 17.893], [2.214, 2.037, 16.334], [3.922, 2.806, 16.314], [3.43, 4.666, 16.436], [9.873, 6.46, 16.55], [0.474, 8.065, 16.812], [9.203, 7.345, 15.028], [0.79, 5.299, 16.119], [10.255, 7.958, 12.943], [6.567, 9.134, 16.093], [6.82, 5.042, 18.048]]}, "run_times": ["melt and quench of 2 cells with the learned potential PET-MAD, 64 runs (163 atoms): 2,571 to 5,003 s each on 4 vCPUs (AMD EPYC, Intel Xeon).", "r²SCAN relaxation, 128 runs (163 atoms): 130 to 856 s each on 16 vCPUs (AMD EPYC, Intel Xeon).", "HSE06 single point, 4 runs (163 atoms): 419 to 709 s each on 16 vCPUs (AMD EPYC, Intel Xeon)."]}